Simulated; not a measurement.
{"formula": "Sr2GdMoO6", "space_group": "P2_1/c", "property": "relaxed structure and formation energy", "method": {"name": "r²SCAN+U (U = 2.7 eV on Mo)", "program": "dft", "known_error": "On oxides and halides with a U in our tests, it missed measured formation enthalpies by 0.03 eV per atom and volumes by 1% on average. Its competing phases and elements may have used any of our builds. Put on one zero, their energies agreed within 0.13 meV per atom in nine of ten, but about one magnetic run in fifty ended in another state."}, "notes": ["A learned potential took the relaxation's first steps, and DFT finished it. No distortion of lower symmetry was looked for, except any that an order of spins or orbitals brings, so the crystal may be unstable against one.", "The hull is built from a list of measured and predicted phases of these elements, in the same method. Most of those were relaxed by a learned potential and then loosely by DFT, which in a few left the potential's cell as it was.", "The energies of the metals with a U, and of O₂, F₂ and Cl₂, each have a shift that is fitted to measured formation enthalpies.", "A label such as O1 counts that element's sites, in the structure's order.", "Our list of phases has no other structure of this formula, so none was compared.", "Its gap is called direct or indirect in the zone of the magnetic cell, which is twice as large as the crystal's primitive cell and folds its bands.", "The gap in r²SCAN+U may be too narrow, but a U on Mo or W can also open a gap in a crystal that is really a metal.", "r²SCAN+U can choose the wrong magnetic order, or give one to a crystal that really has none."], "caution": "Some of these results are doubtful; see the notes after them.", "values": {"formation_energy_eV_per_atom": -3.027, "energy_above_hull_meV_per_atom": 10, "band_gap_eV": 1.2, "gap_is_direct": false, "least_direct_gap_eV": 1.29, "density_g_per_cm3": 6.14, "volume_Å3_per_atom": 14.18, "magnetic_order": "antiferromagnetic", "kind_of_order_is_decided_in_this_method": true, "net_moment_μB_per_formula_unit": 0.0, "dimensions_of_bonding": 3, "is_polar": false, "nearest_neighbours_Å": {"Mo–O": 1.92, "Gd–O": 2.26, "Sr–O": 2.52}, "neighbours": {"Sr": "8 O at 2.52 to 2.98 Å [2 more O at 3.37 to 3.40 Å]", "Gd": "6 O (2 at 2.26, 2 at 2.27 and 2 at 2.30 Å) [GdO₆ octahedron]", "Mo": "6 O (2 at 1.92, 2 at 2.01 and 2 at 2.02 Å) [MoO₆ octahedron]", "O1": "1 Mo at 1.92 Å, 1 Gd at 2.30 Å and 2 Sr at 2.54 and 2.68 Å", "O2": "1 Mo at 2.01 Å, 1 Gd at 2.26 Å and 3 Sr (1 at 2.53, 1 at 2.72 and 1 at 2.98 Å)", "O3": "1 Mo at 2.02 Å, 1 Gd at 2.27 Å and 3 Sr (1 at 2.52, 1 at 2.70 and 1 at 2.97 Å)"}, "shortest_distances_of_other_pairs_Å": {"Sr–Mo": 3.42, "Sr–Gd": 3.42}, "lowest_mixture_of_other_formulas": [{"formula": "Sr3MoO6", "space_group": "P1", "share_of_atoms": 0.417, "formation_energy_eV_per_atom": -2.848, "structure_is_by_analogy": true}, {"formula": "Sr4Mo3O10", "space_group": "Pbca", "share_of_atoms": 0.283, "formation_energy_eV_per_atom": -2.695, "structure_is_by_analogy": true}, {"formula": "Gd2O3", "space_group": "Ia-3", "share_of_atoms": 0.25, "formation_energy_eV_per_atom": -3.81, "structure_is_from": "the Materials Project"}, {"formula": "SrMoO4", "space_group": "I4_1/a", "share_of_atoms": 0.05, "formation_energy_eV_per_atom": -2.678, "structure_is_from": "the Materials Project"}], "energy_above_that_mixture_meV_per_atom": 10}, "structure": {"cell": {"a": 5.849, "b": 5.948, "c": 10.002, "beta": 125.39}, "sites": [["Sr", "4e", 0.2657, 0.0386, 0.7504], ["Gd", "2a", 0, 0, 0], ["Mo", "2d", 0.5, 0, 0.5], ["O", "4e", 0.1866, 0.023, 0.2744], ["O", "4e", 0.2761, 0.7022, 0.0453], ["O", "4e", 0.3518, 0.2299, 0.0508]], "relaxed_in": "r²SCAN+U (U = 2.7 eV on Mo)", "before_relaxation": {"source": "a calculated one from the Materials Project", "space_group": "P2_1/c", "cell": {"a": 5.898, "b": 5.982, "c": 10.155, "beta": 124.81}, "sites": [["Sr", "4e", 0.2625, 0.0373, 0.7508], ["Gd", "2a", 0, 0, 0], ["Mo", "2d", 0.5, 0, 0.5], ["O", "4e", 0.1789, 0.0242, 0.2686], ["O", "4e", 0.2744, 0.6984, 0.0411], ["O", "4e", 0.3519, 0.2284, 0.0521]]}}, "notes_on_the_results": {"notes": ["Through its 8 O, Sr shares faces with 1 Gd and 1 Mo, edges with 4 Sr, 2 Gd and 2 Mo, and corners with 6 Sr, 1 Gd and 1 Mo. Through its 6 O, Gd shares faces with 2 Sr, edges with 4 Sr, and corners with 2 Sr and 6 Mo. Through its 6 O, Mo shares faces with 2 Sr, edges with 4 Sr, and corners with 2 Sr and 6 Gd.", "The formation energy is relative to fcc Sr (ferromagnetic in r²SCAN, unlike the real metal; the moments lower that metal by about 8 meV per Sr atom), ferromagnetic hcp Gd, Mo's fitted energy and O₂'s fitted energy.", "The relaxed crystal is itself among the listed phases, one from the Materials Project, and the Materials Project or the COD lists a sample in its space group.", "Occupations of the d shells' natural orbitals, out of 1 for each spin, with U = 2.7 eV on Mo: Mo, majority 0.97, 0.41, 0.38, 0.33, 0.32 and minority 0.39, 0.38, 0.29, 0.28, 0.23.", "The electrons with a U may settle in several states, and this is the lowest that a search found in this cell."]}, "run_times": {"relaxation_and_ground_state": ["r²SCAN+U single point, 2 runs (20 atoms, 36 k-points, spin-polarised): 18 to 27 s each on 4 vCPUs (AMD EPYC).", "r²SCAN+U single point, 29 runs (spin-polarised): from 11 s (20 atoms, 48 k-points, light settings) to 51 s (40 atoms, 75 k-points) on 16 vCPUs (AMD EPYC), summing to 10 min.", "r²SCAN+U search for the lowest filling of the orbitals, 2 runs (spin-polarised, light settings): 52 s (40 atoms, 9 k-points) and 4.7 min (20 atoms, 8 k-points) on 4 vCPUs (AMD EPYC).", "r²SCAN+U relaxation (20 atoms, 72 k-points, spin-polarised, 7 steps): 44 s on 16 vCPUs (AMD EPYC).", "r²SCAN+U single point with band energies, 2 runs (40 atoms, 75 k-points, spin-polarised): 1.8 min (bands at 36 k-points) and 2.2 min (bands at 60 k-points) on 16 vCPUs (AMD EPYC).", "Together these used 4.4 vCPU-hours."]}}